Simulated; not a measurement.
{"title": "On amorphous SiO₂ with 1.4 free OH per nm², one Si atom takes 1 SCH₃", "sort": "removal by an acid", "process": "A model of a step in thermal atomic layer etching. Materials and reagents are varied systematically, so this pair needn't be a known or workable etch.", "surface": "amorphous SiO₂ with 1.4 free OH per nm². The reacting atom is one of the top Si atoms, chosen for its low coordination. It starts with 4 O as neighbours.", "notation": "Each energy is that of its equation's right side less the left, so it's negative where energy is released. What isn't in square brackets is a gas.", "series": [{"series": "On oxides, a metal atom takes 1 SCH₃", "what_changes": "the surface", "here": "amorphous SiO₂ with 1.4 free OH per nm²"}, {"series": "On amorphous SiO₂ with 1.4 free OH per nm², one Si atom takes 1 of an anionic ligand", "what_changes": "the ligand", "here": "SCH₃"}, {"series": "On amorphous SiO₂ with 1.4 free OH per nm², one Si atom takes one SCH₃ after another", "what_changes": "their number", "here": 1}], "method": {"slab": "The slab was cut from a glass that the learned potential PET-MAD-S 1.6 quenched from the melt, and that r²SCAN+rVV10 relaxed to zero stress. Its lower part is held, and the cut bonds there are capped with H or OH. That potential chose which silanols to condense, and annealed the top, and r²SCAN+rVV10 then chose among several forms. For this record DFT relaxed all but the 34 held atoms of the slab's 95 (Si₂₉H₈O₅₈), in a periodic cell of 12.05 by 12.04 Å at 91° (1.45 nm²) that is 30 Å high.", "dft": "Plane-wave PAW DFT in our DFT code, with a cutoff of 570 eV (around which the plane waves fade out), the Γ point alone, Gaussian smearing of 0.02 eV and a dipole correction. Each gas is one molecule in a box, at the same cutoff. Structures were converged on r²SCAN+rVV10's own forces, to 0.03 eV/Å unless a doubt says otherwise, by our optimiser, in which a learned potential only chooses the next point. Each energy is then a single point with a search for lower electronic states, magnetic ones included. The values in HSE06-D3(BJ), rev-vdW-DF2, RPBE and ωB97M-V are such single points on r²SCAN+rVV10's structures, and not those methods' own minima or saddles. RPBE has no dispersion term, so can put a state that dispersion binds, as it does a large adsorbed molecule, far too high.", "search": "Each changed surface was searched with the potential PET-MAD-S 1.6, learned from r²SCAN without spin, with D3(BJ) added, in 480 relaxations from random starts, short hot dynamics, ligands placed anew, hops of anions and hops of protons. Only forms in which every ligand is whole and bonded to the reacting atom, and no other metal atom has moved by over 1.6 Å, were counted. None was counted in which a bridge between two other Si has opened. Those counts include a deeper search, from new starts and with more moves of anions, for the surface with 1 SCH₃ on its Si atom and 1 H on its O atoms. Molecules' shapes and spins were searched with the learned potential OrbMol-v2. DFT relaxed the lowest one or few of each, and its own lowest is given. A lower form may exist."}, "known_errors": ["This sort missed our check against whether acetylacetone etches oxide powders continuously, a little or not at all, which tests only an order. Over 9 cases, the energy of an atom's whole removal from one flat face in r²SCAN+rVV10 put 7 of 20 like pairs (35%) in the measured order, where the mark was 75% and chance gives 50%. So these energies alone don't tell which oxides an acid etches. No other acid was tested. Split afterwards, 4 of 6 pairs of one valence were right, but only 3 of the other 14. The likely reason is that these energies lack the entropy of the gas that is used up, and so favour a metal that takes more ligands.", "A search with twice the effort and another seed led DFT to a form of one of the changed surfaces over 0.1 eV lower in 11 of 46 repeated cases (by up to 1.33 eV). Those repeats were made without any deeper search. On halides, slabs with 1.5 to 2.1 times the atoms changed 12 cases' energies by 0.076 eV on average (2.1% of their mean size), and by at most 0.22. VASP, on the same structures and where it found the same total moments, changed 26 cases' energies by 0.035 eV on average (1.3% of their mean size), and by at most 0.18. A finer k-mesh changed 24 cases' energies by 0.007 eV on average (0.2% of their mean size), and by at most 0.08.", "With two or more ligands on the atom, one search alone can miss a far lower form. ", "Molecules and crystals passed our check of the changes between like cases, against measured or tabulated enthalpies, which include the vibrations that these energies lack. r²SCAN+rVV10's mean errors, with their shares of the enthalpies' mean size, were 0.17 eV (5%) for 19 sublimations of halides, 0.10 eV (9%) for 13 gaseous dimers and adducts, 0.31 eV (33%) for 9 gas reactions that each exchange two to four F for Cl (half of it from InF₃ alone) and 0.33 eV (35%) for 4 reactions that form gaseous acetylacetonates. In the first two groups its values mostly lie above the enthalpies. On r²SCAN+rVV10's structures the four shares were 4, 8, 50 and 52% in HSE06-D3(BJ); 11, 10, 39 and 46% in rev-vdW-DF2; 43, 42, 41 and 53% in RPBE; 4, 5, 35 and 24% in ωB97M-V.", "Energies are electronic ones, extrapolated to no smearing, with no zero-point, thermal or entropy terms and no spin–orbit coupling. They hold for this slab and coverage, and the slab's size wasn't varied for this case.", "These are differences between minima. No barrier was calculated, nor any decomposition of the ligands, and each gas is the one written molecule, though some would condense or form larger ones."], "doubts": ["This is one patch of 1.5 nm² of one glass, whose sites differ from each other and from other patches'. It has strained small rings, and hollows about 5 Å deep. Its two silanols are a vicinal pair, with no hydrogen bond. One top Si is strongly flattened, and may be unusually reactive.", "The reacting Si is in a strained three-membered ring, so it's probably more reactive than most of a silica surface."], "values": [{"quantity": "energy to take up the last ligand from its acid", "definition": "[the starting surface] + CH₃SH → [the surface with 1 SCH₃ on its Si atom and 1 H on its O atoms]", "eV": {"r²SCAN+rVV10": -1.35, "HSE06-D3(BJ)": -1.46, "rev-vdW-DF2": -1.12, "RPBE": -0.26, "ωB97M-V": -1.27}, "agreement": "The 4 methods with dispersion agree on the sign, and span 0.34 eV, or 25% of r²SCAN+rVV10's value. RPBE, without dispersion, has the same sign as r²SCAN+rVV10."}], "notes": ["In the search for the surface with 1 SCH₃ on its Si atom and 1 H on its O atoms, the learned potential met a form 0.16 eV below its own lowest, in which a ligand was no longer bonded to the reacting atom, and which DFT didn't calculate. That form was passed over, so the state may be metastable."], "states": {"about": "All of these are r²SCAN+rVV10's, unless a key names another method. An atom's number is its place in the cell, and a bonded neighbour is any atom within about 1.3 times the sum of the covalent radii. A slab's gap and edges are those of the whole thin slab at its k-points, surface states and underside included, so they aren't the material's own. The dipole is the whole cell's, and is positive where its positive end is on top. Numbers differ from state to state. Positions are those of the reacting atom, its ligands and their bonded neighbours, or of the atoms around a vacancy, with the vacuum along +z.", "each": [{"state": "the starting surface", "formula": "Si₂₉H₈O₅₈", "bonded_neighbours_Å": {"Si79": "O94 1.62, O70 1.62, O68 1.65, O80 1.67"}, "bonds_that_tie_it_to_the_surface_Å": {"Si79": [1.62, 1.65, 1.67]}, "bader_charges_e": {"Si79": 3.34}, "gap_eV": {"r²SCAN+rVV10": 5.78, "HSE06-D3(BJ)": 6.88}, "band_edges_from_the_vacuum_eV": {"r²SCAN+rVV10": {"highest_filled": -7.85, "lowest_empty": -2.07}, "HSE06-D3(BJ)": {"highest_filled": -8.77, "lowest_empty": -1.89}}, "dipole_e_Å": -0.31, "positions_Å": "O68 11.74 6.12 13.35; O70 9.80 6.16 15.10; Si79 11.40 6.35 14.95; O80 12.15 7.78 15.38; O94 12.05 5.18 15.87"}, {"state": "the surface with 1 SCH₃ on its Si atom and 1 H on its O atoms", "formula": "Si₂₉CH₁₂SO₅₈", "other_starts_relaxed_by_dft_lie_higher_by_eV": [0.0, 0.09, 0.16, 0.22, 0.28, 0.33], "bonded_neighbours_Å": {"Si79": "O70 1.62, O94 1.63, O68 1.65, S96 2.12", "H101": "O80 0.96"}, "bonds_that_tie_it_to_the_surface_Å": {"Si79": [1.62, 1.65]}, "ligands'_bonds_to_metal_atoms_Å": ["SCH₃: S96–Si79 2.12"], "rise_from_its_starting_place_Å": -0.27, "bader_charges_e": {"Si79": 3.22, "S96": -0.8, "sum over the ligands": -0.71}, "gap_eV": {"r²SCAN+rVV10": 4.55, "HSE06-D3(BJ)": 5.35}, "band_edges_from_the_vacuum_eV": {"r²SCAN+rVV10": {"highest_filled": -6.44, "lowest_empty": -1.89}, "HSE06-D3(BJ)": {"highest_filled": -7.02, "lowest_empty": -1.68}}, "dipole_e_Å": -0.45, "positions_Å": "O68 11.55 6.00 13.19; O70 9.57 4.92 14.61; Si79 10.88 5.86 14.68; O80 12.64 8.43 16.06; O94 10.34 7.32 15.20; S96 12.26 5.07 16.08; C97 12.18 3.30 15.65; H98 12.80 3.08 14.78; H99 11.15 3.00 15.47; H100 12.58 2.76 16.51; H101 13.12 7.83 16.64"}, {"state": "CH₃SH", "formula": "CH₄S", "bonded_neighbours_Å": {"H1": "S2 1.34"}, "bader_charges_e": {"H1": -0.06, "S2": 0.02}}]}, "run_times": ["r²SCAN+rVV10 relaxation in our DFT code, with the learned potential PET-MAD choosing the steps, 8 runs (95 to 101 atoms): 50 to 161 s each on 16 vCPUs (AMD EPYC, AMD EPYC 9755, Intel Xeon, Intel Xeon 6975P-C).", "r²SCAN+rVV10 single point in our DFT code, with a search for lower electronic states, 8 runs (95 to 101 atoms): 49 to 211 s each on 16 vCPUs (AMD EPYC, Intel Xeon).", "search for low forms with the learned potential PET-MAD and D3(BJ), 5 runs (95 to 101 atoms): 1,716 to 6,068 s each on 16 vCPUs (AMD EPYC).", "rev-vdW-DF2 single point in our DFT code, with a search for lower electronic states, 2 runs (95 to 101 atoms): 40 to 82 s each on 16 vCPUs (AMD EPYC).", "RPBE single point in our DFT code, with a search for lower electronic states, 2 runs (95 to 101 atoms): 25 to 34 s each on 16 vCPUs (AMD EPYC).", "HSE06-D3(BJ) single point in our DFT code, with a search for lower electronic states (95 atoms): 17 s on one H200.", "ωB97M-V single point in our DFT code, with a search for lower electronic states (95 atoms): 24 s on one H200.", "HSE06-D3(BJ) single point in our DFT code, with a search for lower electronic states (101 atoms): 17 s on one H100.", "ωB97M-V single point in our DFT code, with a search for lower electronic states (101 atoms): 35 s on one H100.", "search for a molecule's low forms with the learned potential OrbMol-v2 (6 atoms): 11 s on 8 vCPUs (AMD EPYC).", "r²SCAN+rVV10 relaxation of a molecule in our DFT code, with the learned potential OrbMol-v2 choosing the steps (6 atoms): 18 s on 16 vCPUs (AMD EPYC).", "r²SCAN+rVV10 single point of a molecule in our DFT code, with a search for lower electronic states (6 atoms): 41 s on 8 vCPUs (AMD EPYC).", "rev-vdW-DF2 single point of a molecule in our DFT code, with a search for lower electronic states (6 atoms): 25 s on 8 vCPUs (AMD EPYC).", "RPBE single point of a molecule in our DFT code, with a search for lower electronic states (6 atoms): 13 s on 8 vCPUs (AMD EPYC).", "HSE06-D3(BJ) single point of a molecule in our DFT code, with a search for lower electronic states (6 atoms): 25 s on 8 vCPUs (AMD EPYC).", "ωB97M-V single point of a molecule in our DFT code, with a search for lower electronic states (6 atoms): 85 s on 8 vCPUs (AMD EPYC)."]}